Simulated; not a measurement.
{"formula": "AgNiO2", "space_group": "P6_3/mmc", "property": "plasma frequency and Fermi velocity", "method": {"name": "r²SCAN+U (U = 2.4 eV on Ni)", "program": "The DFT code and BoltzTraP2 26.3.1", "known_error": "In our tests on 28 metals, its plasma frequencies missed the measured ones by 13% in the median and were mostly too high, most of all in the magnets Fe and FeSn, at 1.7 and 2.6 times the measured."}, "notes": ["BoltzTraP2 interpolated the bands from 208 irreducible k-points. The sums over the Fermi surface are at 300 K, without spin–orbit coupling. The plasma frequency is Drude's, unscreened. All electrons are taken to have one mean free path λ, which isn't calculated. Correlations that make electrons heavier are left out.", "These figures depend on the U, and this method can leave a real Mott insulator metallic.", "These are the figures of the magnetic order that is given, and can change much with that order.", "The remaining notes are on the crystal's structure and ground state.", "r²SCAN+U can choose the wrong magnetic order, or give one to a crystal that really has none."], "caution": "The crystal's structure or ground state is in some doubt; see the notes after the results.", "structure": {"cell": {"a": 2.947, "c": 12.201}, "sites": [["Ag", "2c", "1/3", "2/3", 0.25], ["Ni", "2a", 0, 0, 0], ["O", "4f", "1/3", "2/3", 0.0815]], "relaxed_in": "r²SCAN+U (U = 2.4 eV on Ni)", "starting_structure": "a calculated one from the Materials Project"}, "values": {"plasma_frequency_eV": 3.1, "rms_fermi_velocity_1e5_m_per_s": 3.59, "resistivity_times_mean_free_path_1e-16_ohm_m2": 19.2, "lowest_plasma_frequency_eV": 2.47, "highest_plasma_frequency_eV": 3.37, "resistivity_times_mean_free_path_along_best_axis_1e-16_ohm_m2": 16.3, "resistivity_times_mean_free_path_along_worst_axis_1e-16_ohm_m2": 29.8, "spin_polarisation_of_current_percent": 100}, "ground_state": {"method": "r²SCAN+U", "program": "dft", "energy_above_hull_meV_per_atom": 0, "magnetic_order": "ferromagnetic"}, "notes_on_the_results": {"notes": ["The plasma frequency is 3.37 eV in the ab plane and 2.47 along c, with a root mean square of 3.10.", "The resistivity times λ is 16.3 × 10⁻¹⁶ Ω m² in the ab plane and 29.8 along c, with a harmonic mean of 19.2.", "The mean plasma frequency is 3.10 eV for the majority spin and 0.00 eV for the minority spin, which add in squares. In these sums the two spins have 0.33 and 0.00 states per eV and atom. With one relaxation time, the current's spin polarisation is 100%, in favour of the majority spin.", "The remaining notes are on the crystal's structure and ground state.", "The crystal comes out as a metal with its U, which suits insulators: a U favours moments, and an order of charges or orbitals that would open a gap can be missed."]}, "run_times": {"this_property": ["r²SCAN+U single point with band energies, 3 runs (8 atoms, 1,156 k-points, spin-polarised): from 16 s (bands at 90 k-points) to 21 s (bands at 320 k-points) on 16 vCPUs (AMD EPYC), summing to 58 s.", "BoltzTraP2, band interpolation and Boltzmann transport, 2 runs (8 atoms, 4 bands): 5 s (90 irreducible k-points) and 7 s (208 irreducible k-points) on 4 vCPUs (AMD EPYC).", "Together these used 16 vCPU-minutes."]}}